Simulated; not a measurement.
{"formula": "LiNpTi2O8", "space_group": "C2/m", "property": "band gap", "method": {"name": "HSE06, without phonons or spin–orbit coupling, but for the values that name the coupling", "program": "dft", "known_error": "In our three tests on gaps that end in an empty f level, HSE06 without spin–orbit coupling lay 0 to 1.1 eV above the measured optical gap."}, "notes": ["The change that spin–orbit coupling makes to the gap is from HSE06 made self-consistent with it.", "Coordinates of k are in the reciprocal axes of the conventional cell."], "values": {"band_gap_eV": 2.54, "gap_type": "indirect", "valence_top_at": "zone-boundary point k = (0, 0, 0.5)", "conduction_bottom_at": "zone-boundary point k = (1, 0, −0.5)", "least_direct_gap_eV": 2.6, "least_direct_gap_at": "zone-boundary point k = (0, 0, 0.5)", "band_gap_with_spin_orbit_eV": 2.23, "gap_type_with_spin_orbit": "indirect, but nearly direct", "least_direct_gap_with_spin_orbit_eV": 2.26}, "structure": {"cell": {"a": 6.819, "b": 6.791, "c": 5.975, "beta": 92.11}, "sites": [["Li", "2a", 0, 0, 0], ["Np", "2c", 0, 0, 0.5], ["Ti", "4i", 0.4708, 0, 0.2297], ["O", "4g", 0, 0.3187, 0], ["O", "4h", 0, 0.311, 0.5], ["O", "4i", 0.1949, 0, 0.724], ["O", "4i", 0.2014, 0, 0.247]], "relaxed_in": "r²SCAN", "starting_structure": "a calculated one from the Alexandria database"}, "ground_state": {"method": "r²SCAN", "program": "dft", "energy_above_hull_meV_per_atom": 79, "band_gap_eV": 0.91, "band_gap_with_spin_orbit_eV": 0.73, "magnetic_order": "none"}, "run_times": {"this_property": ["HSE06 single point with band energies, 2 runs (12 atoms): 24 s (30 k-points, bands at 1 k-point) and 72 s (108 k-points, bands at 4 k-points) on 16 vCPUs (Intel Xeon).", "HSE06+SOC single point with band energies (12 atoms, 30 k-points, bands at 1 k-point): 3.6 min on 16 vCPUs (Intel Xeon).", "Together these used 84 vCPU-minutes."]}}